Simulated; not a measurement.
{"formula": "YVIr2Sb2", "space_group": "Pmn2_1", "property": "Mössbauer parameters", "of": {"nucleus": "121Sb"}, "method": {"name": "r²SCAN", "program": "dft", "known_error": "In our tests its isomer shifts missed 16 measured ones by 0.5 mm/s on average, and its quadrupole couplings missed 83 measured ones of various elements, three of them Sb's, by 10% in the median."}, "notes": ["The parameters are for atoms at rest. Velocities are for the γ ray of 37.13 keV. The coupling is eQVzz, for the ground level's tabulated quadrupole moment Q of −543 mb (Stone, IAEA, INDC(NDS)-0833, 2021). A site's number counts its element's sites in the structure's order.", "The isomer shift is against InSb, from the density at the nucleus by a straight line that is fitted to the measured shifts of 16 sites. In our tests that line put InSb itself at +0.47 mm/s, and not at zero. How well it ranks similar crystals hasn't been tested.", "Spin–orbit coupling is left out, which can move the gradients at and beside Ir and Sb. In our tests it moved some heavy elements' by next to nothing, and Bi's in Bi₂Se₃ by over half.", "Where the asymmetry is near 1, the signs and Vzz's axis say little."], "caution": "The crystal's structure or ground state is in some doubt; see the notes after the results.", "values": {"sites": {"Sb1": {"isomer_shift_mm_per_s": 2.11, "quadrupole_coupling_mm_per_s": 3.58, "Vzz_1e21_V_per_m2": -8.17, "asymmetry": 0.82, "Vzz_axis": "at 60° to its shortest bond (to Ir)"}, "Sb2": {"isomer_shift_mm_per_s": 2.58, "quadrupole_coupling_mm_per_s": -2.14, "Vzz_1e21_V_per_m2": 4.88, "asymmetry": 0.79, "Vzz_axis": "at 62° to its shortest bond (to Ir)"}}, "mean_isomer_shift_mm_per_s": 2.34}, "structure": {"cell": {"a": 4.457, "b": 8.904, "c": 6.285}, "sites": [["Y", "2a", 0, 0.1241, 0], ["V", "2a", 0, 0.6162, 0.0231], ["Ir", "2a", 0, 0.3937, 0.2794], ["Ir", "2a", 0, 0.8394, 0.2274], ["Sb", "2a", 0, 0.1326, 0.4945], ["Sb", "2a", 0, 0.6234, 0.534]], "relaxed_in": "r²SCAN", "starting_structure": "a calculated one from the Open Quantum Materials Database"}, "ground_state": {"method": "r²SCAN", "program": "dft", "energy_above_hull_meV_per_atom": 56, "magnetic_order": "none"}, "notes_on_the_results": {"notes": ["By Löwdin's projections, Sb1's valence shell holds 1.53 s and 3.65 p electrons, of which the p orbital along the axis of Vzz holds 1.24 electrons, and the two across it 1.21 each on average; Sb2's valence shell holds 1.55 s and 3.60 p electrons, of which the p orbital along the axis of Vzz holds 1.18 electrons, and the two across it 1.21 each on average. These counts move charge from anions to cations, so they compare only between sites with like neighbours, and to about 0.03 electron. In our tests an imbalance of under 0.2 electron followed the gradient poorly. In a few test crystals an s electron was worth about −19 mm/s of shift, and a p electron +1.", "The remaining notes are on the crystal's structure and ground state.", "Without spin–orbit coupling, a narrow gap in r²SCAN of a compound of Sb, Te, Hg or Tl can be too wide as well as too narrow."]}, "run_times": {"this_property": ["r²SCAN single point with electric field gradients (12 atoms, 144 k-points): 28 s on 4 vCPUs (AMD EPYC).", "r²SCAN single point (12 atoms, 144 k-points): 81 s on 4 vCPUs (Intel Xeon).", "Together these used 7.3 vCPU-minutes."]}}